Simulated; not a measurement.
{"formula": "MgZn3Se4", "space_group": "I-42m", "property": "point defect", "of": {"defect": "Zn on Se's site"}, "method": {"name": "DD-RSH-CAM supercell at one k-point, with the atoms held where r²SCAN left them after a search in PBEsol, and corrected for its size", "program": "VASP 6.6.1, with our DFT code for the band gap and the permittivities, and pydefect 0.10.1 for the correction", "known_error": "This sort of defect wasn't checked systematically, but donors' levels deeper than 0.1 eV were 0.4 eV from measured ones on average, and anion vacancies' 0.2 eV."}, "notes": ["Only the nearest neighbours are listed, so longer bonds may be left out.", "The remaining notes are on the crystal's structure and ground state.", "The gap in r²SCAN is typically 20 to 30% too narrow, by our tests."], "caution": "Some of these results are doubtful; see the notes after them.", "values": {"host_band_gap_eV": 3.38, "stable_charges": [2, 1, 0, -1], "transition_levels": [{"charges": "+2/+1", "above_valence_band_eV": 2.06, "below_conduction_band_eV": 1.32}, {"charges": "+1/0", "above_valence_band_eV": 2.21, "below_conduction_band_eV": 1.17}, {"charges": "0/-1", "above_valence_band_eV": 3.08, "below_conduction_band_eV": 0.3}]}, "structure": {"cell": {"a": 5.739, "c": 11.464}, "sites": [["Mg", "2a", 0, 0, 0], ["Zn", "2b", 0, 0, 0.5], ["Zn", "4d", 0, 0.5, 0.25], ["Se", "8i", 0.2422, 0.2422, 0.3718]], "relaxed_in": "r²SCAN", "starting_structure": "a calculated one from the Alexandria database"}, "ground_state": {"method": "r²SCAN", "program": "our DFT code", "energy_above_hull_meV_per_atom": 11, "magnetic_order": "none"}, "notes_on_the_results": {"notes": ["Charges from +2 to −4 were calculated, in a supercell of 48 atoms whose images lie 10.7 Å apart. There, at one mean-value k-point, away from Γ, VASP relaxed 19 defect structures with PBEsol, and then, with r²SCAN, the best at each charge that the defect held. A relaxation stops, often at its first step in the second functional, once it is predicted to gain under 4 meV more in the first or 8 meV in the second, and that gain is counted. One that runs out of steps may have up to 50 meV left. The size correction (after Kumagai and Oba) uses a static permittivity of 8.7.", "VASP then ran DD-RSH-CAM on five of the defect's structures and on the perfect cell, with the atoms held. Those are the states that were stable in r²SCAN or might become so, and the hybrid hasn't tested any other charge. The valence-band top is the perfect cell's highest level, moved by r²SCAN's step from its k-point to the true top, and the gap of 3.4 eV is DD-RSH-CAM's by our DFT code. DD-RSH-CAM's share of exact exchange falls from 100% at short range to 17% at long range, which is the inverse of the crystal's electronic permittivity, and is half way between at 0.4 Å.", "As the Fermi level rises through the gap, the defect's charge goes from +2 to +1, then 0, then −1. (+2/+1) lies 2.06 eV above the valence-band top and 1.32 eV below the conduction-band bottom. (+1/0) lies 2.21 eV above the valence-band top and 1.17 eV below the conduction-band bottom. (0/−1) lies 3.08 eV above the valence-band top and 0.30 eV below the conduction-band bottom.", "Counting from the valence-band top, the study from r²SCAN's energies, in HSE06's gap of 2.7 eV, has (+2/+1) at 1.41 eV; (+1/0) at 1.61 eV; (0/−1) at 2.41 eV. That puts (+2/+1) 1.27 eV, (+1/0) 1.06 eV and (0/−1) 0.27 eV below HSE06's conduction-band bottom.", "At a charge of −1, with one unpaired electron and 66% of the atoms' spin on three Zn, it has 3 Zn at 2.39 Å and 1 Mg at 2.70 Å, where Se had 3 Zn at 2.46 Å and 1 Mg at 2.56 Å, and lies 0.5 Å off the site, and one Zn atom has moved 0.9 Å off its site. At a charge of 0, it has 3 Zn at 2.38 to 2.52 Å and 1 Mg at 2.81 Å, where Se had 3 Zn at 2.46 Å and 1 Mg at 2.56 Å, and lies 0.5 Å off the site, and one Zn atom has moved 0.8 Å off its site. At a charge of +1, with one unpaired electron and 65% of the atoms' spin on three Zn, it has 3 Zn at 2.48 to 2.97 Å and 1 Mg at 2.97 Å, where Se had 3 Zn at 2.46 Å and 1 Mg at 2.56 Å, and lies 0.5 Å off the site. At a charge of +2, it has 3 Zn at 2.70 to 2.74 Å and 3 Se at 3.11 to 3.25 Å, where Se had 3 Zn at 2.46 Å and 1 Mg at 2.56 Å (of which 1 Mg is now 3.87 Å away), and lies 1.0 Å off the site.", "The charge +1 is stable by only 0.07 eV, which is within this method's error, so it may not be stable at all."]}, "run_times": {"this_property": ["Our DFT code, r²SCAN DFPT permittivity and Born charges with their ground state (8 atoms, 75 k-points, further k-points of its own for the field's response): 36 s on 4 vCPUs (AMD EPYC 9R45).", "Our DFT code, RPA@r²SCAN dielectric matrix at one q-point with its ground state (8 atoms, 4 k-points, 788 empty bands, 150 eV screening cutoff): 10 s on 16 vCPUs (AMD EPYC).", "Our DFT code, DD-RSH-CAM single point (8 atoms, 75 k-points): 35 s on 16 vCPUs (Intel Xeon).", "Our DFT code, DD-RSH-CAM's screened stand-in single point with band energies (8 atoms, 75 k-points, bands at 1 k-point): 54 s on 16 vCPUs (AMD EPYC).", "Our DFT code, r²SCAN single point (8 atoms, 75 k-points): 8 s on 4 vCPUs (Intel Xeon 6975P-C).", "Our DFT code, HSE06 single point with band energies (8 atoms, 75 k-points, bands at 1 k-point): 45 s on 16 vCPUs (Intel Xeon).", "Our DFT code, r²SCAN single point with band energies (8 atoms, 5×5×5 k-mesh, bands at 4 k-points): 6 s on 4 vCPUs (Intel Xeon 6975P-C).", "Our DFT code, r²SCAN DFPT Γ-point phonons, permittivity and Born charges with their ground state (8 atoms, 75 k-points, further k-points of its own for the field's response): 2.3 min on 4 vCPUs (Intel Xeon Platinum 8488C).", "pydefect, finite-size charge corrections, 26 runs: 1 to 3 s each on 4 vCPUs, summing to 53 s.", "Its runs, timed or not, include those on the perfect crystal, and the semilocal search for the defect's structures."]}}